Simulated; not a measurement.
{"formula": "Y2TiPd9", "space_group": "P4/mmm", "property": "optical response and colour of a metal", "method": {"name": "r²SCAN", "program": "dft", "known_error": "In our tests on 21 metals, its reflectance near 633 nm missed the measured one by 4 percentage points in the median, but by 19 to 28 in copper, TiN and AuAl₂, and in an earlier test by 38 in VN."}, "notes": ["The spectrum is that of independent particles, without local fields or spin–orbit coupling. The free electrons' damping isn't calculated, but taken as 0.1 eV. The transitions between bands are smeared by 0.1 eV, and their lifetimes, which would smooth peaks and dips, are left out.", "A reflectance is a flat surface's at normal incidence, and the colour is that of its mirror reflection in daylight. They and ε are means over polarisations. The film is free-standing and has that mean ε, and the sunlight is AM1.5G. The sphere is far smaller than the wavelength, and a value for a range is a mean over photon energy. The dip is the lowest clear local minimum from 390 to 750 nm, and its place is only rough.", "The lowest plasmon is taken as the first energy at which ε₁ rises through zero with an ε₂ under 2, or under 5 if that zero is sharp. The strongest peak of energy loss can lie far higher. Over 8 eV ε₁ often grazes zero, so the plasmon can be many eV wide, and another zero could have counted. Its energy hasn't been tested against measurement."], "structure": {"cell": {"a": 4.032, "c": 12.066}, "sites": [["Y", "2g", 0, 0, 0.3291], ["Ti", "1a", 0, 0, 0], ["Pd", "1c", 0.5, 0.5, 0], ["Pd", "2e", 0, 0.5, 0.5], ["Pd", "2h", 0.5, 0.5, 0.3265], ["Pd", "4i", 0, 0.5, 0.1519]], "relaxed_in": "r²SCAN", "starting_structure": "a calculated one from the Alexandria database"}, "values": {"unscreened_plasma_energy_of_free_electrons_eV": 3.79, "polarisation_of_plasmon_and_onset": "none, as they are those of the mean ε", "lowest_plasmon_eV": 9.48, "interband_onset_eV": null, "reflectance_percent": {"450 nm": 54, "550 nm": 51, "633 nm": 57, "650 nm": 58}, "permittivity_at_633_nm": {"ε1": 2.9, "ε2": 28}, "dip_in_reflectance": {"wavelength_nm": 520, "reflectance_percent": 50}, "interband_ε2": {"0.5 eV": 16, "0.75 eV": 7.3, "1 eV": 12, "1.25 eV": 14, "1.5 eV": 28, "2 eV": 26, "3 eV": 28, "5 eV": 8.6}, "colour_CIELAB": {"L*": 77, "a*": 5, "b*": -2, "C*": 5}, "sunlight_absorbed_by_an_opaque_piece_percent": 46, "daylight_through_a_10_nm_film_percent": 20, "width_of_hyperbolic_range_eV": 0.0, "absorption_of_a_small_sphere_in_water_um2_per_um3": {"400 to 700 nm": 9.3, "700 to 1350 nm": 2.8}, "mean_interband_ε2_from_800_to_2500_nm": 14}, "ground_state": {"method": "r²SCAN", "program": "dft", "energy_above_hull_meV_per_atom": 3, "magnetic_order": "none"}, "notes_on_the_results": {"notes": ["The free electrons' plasma energy is 3.79 eV (3.8 across c and 3.9 along c). The mean ε₁ first rises through zero at 0.74 eV, but with an ε₂ of 11 that is too damped to count as a plasmon. The lowest zero that is sharp, or has little loss, is the plasmon at 9.48 eV.", "Up to 8 eV, the mean ε₂ of the transitions between bands has local peaks of 35 at 1.7 eV and 28 at 3.0 eV. It is already over 1 at 0.3 eV, the lowest energy that is looked at, so no onset is given. A clear window, in which it stays under 1 just above the plasmon, is looked for only where the plasmon lies under 5 eV.", "At 633 nm, depending on the polarisation, it reflects 58% across c and 56% along c, a contrast of 3 points by the unrounded values.", "Between 0.5 and 5 eV, a small sphere of it in water absorbs with its most prominent peak at 0.72 eV, where its cross-section for each volume is 6.7 μm² per μm³ and ε is 0.10 + 9.6i for the polarisation that absorbs most. By 5 eV that cross-section has risen further, to 62. The sphere's plasmon needs ε₁ near −3.5 and a small ε₂.", "From 2.99 eV to 3.04 eV, ε₁ is negative for one polarisation and positive for another. But to count as hyperbolic it has to be larger in size than ε₂ in both, and no such range is 0.05 eV wide. Within that stretch it comes nearest at 3.01 eV, where ε is −1.1 + 27i across c and 1.0 + 29i along c."]}, "run_times": {"this_property": ["r²SCAN single point with independent-particle optics (12 atoms, 324 k-points, 162-point k-mesh for the optics, 218 bands, k·p interpolation between the k-points): 3.9 min on 4 vCPUs (AMD EPYC)."]}}